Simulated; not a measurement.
{"formula": "Rh2TiGa", "space_group": "Fm-3m", "property": "plasma frequency and Fermi velocity", "method": {"name": "r²SCAN", "program": "The DFT code and BoltzTraP2 26.3.1", "known_error": "In our tests on 28 metals, its plasma frequencies missed the measured ones by 13% in the median and were mostly too high, most of all in the magnets Fe and FeSn, at 1.7 and 2.6 times the measured."}, "notes": ["BoltzTraP2 interpolated the bands from 286 irreducible k-points. The sums over the Fermi surface are at 300 K, without spin–orbit coupling. The plasma frequency is Drude's, unscreened. All electrons are taken to have one mean free path λ, which isn't calculated. Correlations that make electrons heavier are left out."], "caution": "The crystal's structure or ground state is in some doubt; see the notes after the results.", "values": {"plasma_frequency_eV": 3.55, "rms_fermi_velocity_1e5_m_per_s": 3.05, "resistivity_times_mean_free_path_1e-16_ohm_m2": 12.6}, "structure": {"cell": {"a": 6.08}, "sites": [["Rh", "8c", 0.25, 0.25, 0.25], ["Ti", "4a", 0, 0, 0], ["Ga", "4b", 0.5, 0.5, 0.5]], "relaxed_in": "r²SCAN", "starting_structure": "a calculated one from the Open Quantum Materials Database"}, "ground_state": {"method": "r²SCAN", "program": "dft", "energy_above_hull_meV_per_atom": 36, "magnetic_order": "none"}, "notes_on_the_results": {"notes": ["On their own k-mesh, these sums have 0.73 states per eV and atom at the Fermi level.", "The remaining notes are on the crystal's structure and ground state.", "The crystal lies 36 meV per atom above another structure of this formula, one from OQMD in space group I4/mmm."]}, "run_times": {"this_property": ["r²SCAN single point with band energies, 5 runs (4 atoms, 9×9×9 k-mesh): from 5 s (bands at 120 k-points) to 9 s (bands at 320 k-points) on 4 vCPUs (AMD EPYC), summing to 34 s.", "BoltzTraP2, band interpolation and Boltzmann transport, 3 runs (4 atoms, 5 bands): from 4 s (120 irreducible k-points) to 6 s (286 irreducible k-points) on 4 vCPUs (AMD EPYC), summing to 15 s.", "Together these used 3.3 vCPU-minutes."]}}